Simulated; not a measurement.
{"material": "amorphous Al₀.₉In₀.₁O₁.₅ on GaN", "family": "amorphous insulators on GaN and silicon carbide", "design": {"channel": "GaN", "host": "Al", "guest": "In", "share": 0.1, "nitrogen": 0}, "what": "one periodic stack of amorphous Al₀.₉In₀.₁O₁.₅ and GaN(0001), with two interfaces", "formula": "Al45Ga120In5H18N120O84", "method": "Quenched from the melt with the learned potential PET-MAD, and partly relaxed in r²SCAN with the channel's inner planes held. The barriers use this stack's line-up, HSE06 edges for the channel, and dielectric-dependent PBE0 edges for the vibrating glass. The channel is two mirrored halves, whose backs are capped with hydrogen and face each other across a gap.", "check_against_measurements": {"summary": "Barriers for holes were compared with 18 photoemission values from three groups, mostly of simple oxides on GaN. A change of insulator within one group's values was 0.63 eV off, against 1.03 eV for predicting no change, but among the metal oxides alone it was hardly better than predicting no change. Barriers for electrons failed the same check (1.6 eV off, no better than no change), and oxynitrides, the interface's own dipole and the other properties are unchecked.", "properties": {"barrier for holes": {"bar": "missed, with an error in a change of 0.63 eV, where 0.5 was allowed and predicting no change gives 1.03", "least_change_taken_as_resolved": "0.65 eV"}}, "failed": {"barrier for electrons": "an error in a change of 1.63 eV, against a bar of 0.50 and 1.60 for predicting no change"}}, "known_limit": "Against 12 measured cases on GaN and SiC, ten of this method's conduction edges were within about 0.8 eV, as often high as low. MgO's was about 3 eV too low, and that of an oxide of Al and Ti 1.5 eV too high. So a change in the barrier for electrons between insulators was no better than predicting none.", "caveats": ["By our own rule, a cell is partly crystallised if its cations' strongest Bragg peak is over half a perfect crystal's. Glassy ones have 0.15 to 0.4 of it, and some lie between.", "The hybrid's gaps of these glasses can miss those of real films by about 2 eV either way. Silica's is 9.9 eV against a measured 8.9 (Afanas'ev and Stesmans, 2000), and MgO's barriers on GaN are 2.3 eV for holes and 0.1 for electrons, against a measured 1.2 and 2.8 (Supardan and colleagues, 2019)."], "against_photoemission": "This very pair wasn't compared. In the check's Al₂O₃ on GaN, the insulator's conduction edge over the channel's valence edge is 0.13 eV above the median of 3 series of measurements (whose values span 0.8 eV), and the barrier for holes is within 0.1 eV of the median of 2 series of measurements (whose values span 0.8 eV). This design may miss by another amount.", "quench_ps": 13.8, "partly_crystallised": false, "strongest_bragg_peak_of_the_cations": 0.387, "barriers_ev": {"electrons": 1.632, "holes": 1.268}, "r2scan_gap_at_one_k_point_ev": 1.606, "largest_force_left_ev_angstrom": 0.093, "structure_from_learned_potential": {"lattice_angstrom": [[9.567, 5.524, 0.0], [-9.567, 5.524, 0.0], [0.0, 0.0, 45.328]], "sites_fractional": [["Ga", 0.9979, 0.4969, 0.6182], ["Ga", 0.1736, 0.8368, 0.6161], ["Ga", 0.0014, 0.0049, 0.6188], ["Ga", 0.1738, 0.337, 0.6184], ["Ga", 0.3249, 0.6605, 0.6192], ["Ga", 0.3327, 0.1678, 0.6174], ["Ga", 0.5054, 0.5059, 0.6177], ["Ga", 0.6711, 0.8321, 0.6193], ["Ga", 0.4987, 0.0001, 0.6185], ["Ga", 0.669, 0.3328, 0.6194], ["Ga", 0.8472, 0.673, 0.6212], ["Ga", 0.8325, 0.1606, 0.6189], ["N", 0.1633, 0.6647, 0.6038], ["N", 0.3378, 0.0044, 0.6031], ["N", 0.1674, 0.1684, 0.6039], ["N", 0.3364, 0.5021, 0.6034], ["N", 0.4982, 0.8299, 0.6072], ["N", 0.5025, 0.335, 0.6059], ["N", 0.6779, 0.6685, 0.605], ["N", 0.8342, 0.9982, 0.6037], ["N", 0.6675, 0.1662, 0.6047], ["N", 0.8327, 0.5013, 0.6054], ["N", 0.0054, 0.8394, 0.6055], ["N", 0.0013, 0.3294, 0.6056], ["Ga", 0.1662, 0.6659, 0.5612], ["Ga", 0.3343, 0.0008, 0.5608], ["Ga", 0.1663, 0.1667, 0.5613], ["Ga", 0.3333, 0.5001, 0.5612], ["Ga", 0.4998, 0.8324, 0.5626], ["Ga", 0.5005, 0.3338, 0.562], ["Ga", 0.669, 0.667, 0.562], ["Ga", 0.8334, 0.9998, 0.5614], ["Ga", 0.6668, 0.1668, 0.5618], ["Ga", 0.833, 0.5005, 0.5621], ["Ga", 0.9997, 0.834, 0.5619], ["Ga", 0.0001, 0.3321, 0.562], ["N", 0.0, 0.5, 0.5476], ["N", 0.1667, 0.8333, 0.5476], ["N", 0.0, 0.0, 0.5476], ["N", 0.1667, 0.3333, 0.5476], ["N", 0.3333, 0.6667, 0.5476], ["N", 0.3333, 0.1667, 0.5476], ["N", 0.5, 0.5, 0.5476], ["N", 0.6667, 0.8333, 0.5476], ["N", 0.5, 0.0, 0.5476], ["N", 0.6667, 0.3333, 0.5476], ["N", 0.8333, 0.6667, 0.5476], ["N", 0.8333, 0.1667, 0.5476], ["Ga", 0.0, 0.5, 0.5044], ["Ga", 0.1667, 0.8333, 0.5044], ["Ga", 0.0, 0.0, 0.5044], ["Ga", 0.1667, 0.3333, 0.5044], ["Ga", 0.3333, 0.6667, 0.5044], ["Ga", 0.3333, 0.1667, 0.5044], ["Ga", 0.5, 0.5, 0.5044], ["Ga", 0.6667, 0.8333, 0.5044], ["Ga", 0.5, 0.0, 0.5044], ["Ga", 0.6667, 0.3333, 0.5044], ["Ga", 0.8333, 0.6667, 0.5044], ["Ga", 0.8333, 0.1667, 0.5044], ["N", 0.1667, 0.6667, 0.4903], ["N", 0.3333, 1.0, 0.4903], ["N", 0.1667, 0.1667, 0.4903], ["N", 0.3333, 0.5, 0.4903], ["N", 0.5, 0.8333, 0.4903], ["N", 0.5, 0.3333, 0.4903], ["N", 0.6667, 0.6667, 0.4903], ["N", 0.8333, 1.0, 0.4903], ["N", 0.6667, 0.1667, 0.4903], ["N", 0.8333, 0.5, 0.4903], ["N", 0.0, 0.8333, 0.4903], ["N", 1.0, 0.3333, 0.4903], ["Ga", 0.1667, 0.6667, 0.4471], ["Ga", 0.3333, 1.0, 0.4471], ["Ga", 0.1667, 0.1667, 0.4471], ["Ga", 0.3333, 0.5, 0.4471], ["Ga", 0.5, 0.8333, 0.4471], ["Ga", 0.5, 0.3333, 0.4471], ["Ga", 0.6667, 0.6667, 0.4471], ["Ga", 0.8333, 1.0, 0.4471], ["Ga", 0.6667, 0.1667, 0.4471], ["Ga", 0.8333, 0.5, 0.4471], ["Ga", 0.0, 0.8333, 0.4471], ["Ga", 1.0, 0.3333, 0.4471], ["N", 0.0, 0.5, 0.433], ["N", 0.1667, 0.8333, 0.433], ["N", 0.0, 0.0, 0.433], ["N", 0.1667, 0.3333, 0.433], ["N", 0.3333, 0.6667, 0.433], ["N", 0.3333, 0.1667, 0.433], ["N", 0.5, 0.5, 0.433], ["N", 0.6667, 0.8333, 0.433], ["N", 0.5, 0.0, 0.433], ["N", 0.6667, 0.3333, 0.433], ["N", 0.8333, 0.6667, 0.433], ["N", 0.8333, 0.1667, 0.433], ["Ga", 0.0, 0.5, 0.3898], ["Ga", 0.1667, 0.8333, 0.3898], ["Ga", 0.0, 0.0, 0.3898], ["Ga", 0.1667, 0.3333, 0.3898], ["Ga", 0.3333, 0.6667, 0.3898], ["Ga", 0.3333, 0.1667, 0.3898], ["Ga", 0.5, 0.5, 0.3898], ["Ga", 0.6667, 0.8333, 0.3898], ["Ga", 0.5, 0.0, 0.3898], ["Ga", 0.6667, 0.3333, 0.3898], ["Ga", 0.8333, 0.6667, 0.3898], ["Ga", 0.8333, 0.1667, 0.3898], ["N", 0.1667, 0.6667, 0.3757], ["N", 0.3333, 1.0, 0.3757], ["N", 0.1667, 0.1667, 0.3757], ["N", 0.3333, 0.5, 0.3757], ["N", 0.5, 0.8333, 0.3757], ["N", 0.5, 0.3333, 0.3757], ["N", 0.6667, 0.6667, 0.3757], ["N", 0.8333, 1.0, 0.3757], ["N", 0.6667, 0.1667, 0.3757], ["N", 0.8333, 0.5, 0.3757], ["N", 0.0, 0.8333, 0.3757], ["N", 1.0, 0.3333, 0.3757], ["H", 0.3333, 1.0, 0.3532], ["H", 0.1667, 0.1667, 0.3532], ["H", 0.3333, 0.5, 0.3532], ["H", 0.5, 0.8333, 0.3532], ["H", 0.6667, 0.6667, 0.3532], ["H", 0.6667, 0.1667, 0.3532], ["H", 0.8333, 0.5, 0.3532], ["H", 0.0, 0.8333, 0.3532], ["H", 1.0, 0.3333, 0.3532], ["Ga", 0.9995, 0.4974, 0.0021], ["Ga", 0.1695, 0.8306, 0.0006], ["Ga", 0.0041, 0.0094, 0.9975], ["Ga", 0.1685, 0.3437, 0.0004], ["Ga", 0.3508, 0.6637, 0.9994], ["Ga", 0.3371, 0.1665, 0.001], ["Ga", 0.5023, 0.5038, 0.9977], ["Ga", 0.6687, 0.8379, 0.9954], ["Ga", 0.4967, 0.9959, 0.0043], ["Ga", 0.6669, 0.3304, 0.0012], ["Ga", 0.8365, 0.6674, 0.9992], ["Ga", 0.8364, 0.1652, 0.0049], ["N", 0.1756, 0.6648, 0.0128], ["N", 0.3302, 0.9982, 0.0155], ["N", 0.1714, 0.1737, 0.0127], ["N", 0.3378, 0.496, 0.0157], ["N", 0.5059, 0.8346, 0.0148], ["N", 0.5022, 0.3347, 0.0138], ["N", 0.6704, 0.6697, 0.0115], ["N", 0.8365, 0.9963, 0.0143], ["N", 0.666, 0.1652, 0.0159], ["N", 0.8323, 0.4992, 0.0146], ["N", 0.0043, 0.8386, 0.0122], ["N", 0.0024, 0.3344, 0.0159], ["Ga", 0.169, 0.6666, 0.0568], ["Ga", 0.3323, 0.9996, 0.0582], ["Ga", 0.1669, 0.1675, 0.0567], ["Ga", 0.3342, 0.4994, 0.0578], ["Ga", 0.5015, 0.8327, 0.0575], ["Ga", 0.5002, 0.3344, 0.057], ["Ga", 0.6667, 0.6675, 0.0558], ["Ga", 0.8334, 0.9976, 0.0571], ["Ga", 0.6663, 0.1671, 0.0584], ["Ga", 0.8327, 0.4999, 0.0575], ["Ga", 0.0001, 0.8344, 0.0564], ["Ga", 0.0013, 0.3338, 0.0585], ["N", 0.0, 0.5, 0.0714], ["N", 0.1667, 0.8333, 0.0714], ["N", 0.0, 0.0, 0.0714], ["N", 0.1667, 0.3333, 0.0714], ["N", 0.3333, 0.6667, 0.0714], ["N", 0.3333, 0.1667, 0.0714], ["N", 0.5, 0.5, 0.0714], ["N", 0.6667, 0.8333, 0.0714], ["N", 0.5, 0.0, 0.0714], ["N", 0.6667, 0.3333, 0.0714], ["N", 0.8333, 0.6667, 0.0714], ["N", 0.8333, 0.1667, 0.0714], ["Ga", 0.0, 0.5, 0.1146], ["Ga", 0.1667, 0.8333, 0.1146], ["Ga", 0.0, 0.0, 0.1146], ["Ga", 0.1667, 0.3333, 0.1146], ["Ga", 0.3333, 0.6667, 0.1146], ["Ga", 0.3333, 0.1667, 0.1146], ["Ga", 0.5, 0.5, 0.1146], ["Ga", 0.6667, 0.8333, 0.1146], ["Ga", 0.5, 0.0, 0.1146], ["Ga", 0.6667, 0.3333, 0.1146], ["Ga", 0.8333, 0.6667, 0.1146], ["Ga", 0.8333, 0.1667, 0.1146], ["N", 0.1667, 0.6667, 0.1287], ["N", 0.3333, 1.0, 0.1287], ["N", 0.1667, 0.1667, 0.1287], ["N", 0.3333, 0.5, 0.1287], ["N", 0.5, 0.8333, 0.1287], ["N", 0.5, 0.3333, 0.1287], ["N", 0.6667, 0.6667, 0.1287], ["N", 0.8333, 1.0, 0.1287], ["N", 0.6667, 0.1667, 0.1287], ["N", 0.8333, 0.5, 0.1287], ["N", 0.0, 0.8333, 0.1287], ["N", 1.0, 0.3333, 0.1287], ["Ga", 0.1667, 0.6667, 0.1719], ["Ga", 0.3333, 1.0, 0.1719], ["Ga", 0.1667, 0.1667, 0.1719], ["Ga", 0.3333, 0.5, 0.1719], ["Ga", 0.5, 0.8333, 0.1719], ["Ga", 0.5, 0.3333, 0.1719], ["Ga", 0.6667, 0.6667, 0.1719], ["Ga", 0.8333, 1.0, 0.1719], ["Ga", 0.6667, 0.1667, 0.1719], ["Ga", 0.8333, 0.5, 0.1719], ["Ga", 0.0, 0.8333, 0.1719], ["Ga", 1.0, 0.3333, 0.1719], ["N", 0.0, 0.5, 0.186], ["N", 0.1667, 0.8333, 0.186], ["N", 0.0, 0.0, 0.186], ["N", 0.1667, 0.3333, 0.186], ["N", 0.3333, 0.6667, 0.186], ["N", 0.3333, 0.1667, 0.186], ["N", 0.5, 0.5, 0.186], ["N", 0.6667, 0.8333, 0.186], ["N", 0.5, 0.0, 0.186], ["N", 0.6667, 0.3333, 0.186], ["N", 0.8333, 0.6667, 0.186], ["N", 0.8333, 0.1667, 0.186], ["Ga", 0.0, 0.5, 0.2292], ["Ga", 0.1667, 0.8333, 0.2292], ["Ga", 0.0, 0.0, 0.2292], ["Ga", 0.1667, 0.3333, 0.2292], ["Ga", 0.3333, 0.6667, 0.2292], ["Ga", 0.3333, 0.1667, 0.2292], ["Ga", 0.5, 0.5, 0.2292], ["Ga", 0.6667, 0.8333, 0.2292], ["Ga", 0.5, 0.0, 0.2292], ["Ga", 0.6667, 0.3333, 0.2292], ["Ga", 0.8333, 0.6667, 0.2292], ["Ga", 0.8333, 0.1667, 0.2292], ["N", 0.1667, 0.6667, 0.2433], ["N", 0.3333, 1.0, 0.2433], ["N", 0.1667, 0.1667, 0.2433], ["N", 0.3333, 0.5, 0.2433], ["N", 0.5, 0.8333, 0.2433], ["N", 0.5, 0.3333, 0.2433], ["N", 0.6667, 0.6667, 0.2433], ["N", 0.8333, 1.0, 0.2433], ["N", 0.6667, 0.1667, 0.2433], ["N", 0.8333, 0.5, 0.2433], ["N", 0.0, 0.8333, 0.2433], ["N", 1.0, 0.3333, 0.2433], ["H", 0.3333, 1.0, 0.2658], ["H", 0.1667, 0.1667, 0.2658], ["H", 0.3333, 0.5, 0.2658], ["H", 0.5, 0.8333, 0.2658], ["H", 0.6667, 0.6667, 0.2658], ["H", 0.6667, 0.1667, 0.2658], ["H", 0.8333, 0.5, 0.2658], ["H", 0.0, 0.8333, 0.2658], ["H", 1.0, 0.3333, 0.2658], ["O", 0.9719, 0.5179, 0.8601], ["O", 0.6707, 0.4611, 0.852], ["O", 0.2163, 0.7155, 0.8598], ["O", 0.9671, 0.202, 0.8179], ["O", 0.6887, 0.1551, 0.7105], ["O", 0.6388, 0.7987, 0.7618], ["O", 0.5905, 0.177, 0.874], ["Al", 0.3294, 0.0156, 0.6755], ["Al", 0.9427, 0.8158, 0.8324], ["O", 0.3823, 0.6343, 0.7697], ["Al", 0.6556, 0.6094, 0.837], ["O", 0.1765, 0.4388, 0.8727], ["Al", 0.0597, 0.4345, 0.9363], ["O", 0.0217, 0.9893, 0.8155], ["O", 0.9618, 0.409, 0.7115], ["O", 0.6508, 0.5283, 0.6978], ["Al", 0.6187, 0.0393, 0.8872], ["O", 0.3169, 0.0102, 0.8507], ["O", 0.7573, 0.2556, 0.8151], ["Al", 0.3923, 0.0876, 0.8833], ["Al", 0.588, 0.4472, 0.7326], ["Al", 0.2392, 0.0697, 0.7267], ["Al", 0.3564, 0.5232, 0.676], ["Al", 0.0102, 0.3193, 0.787], ["O", 0.6852, 0.6063, 0.7544], ["In", 0.8132, 0.4887, 0.6869], ["O", 0.9529, 0.6909, 0.9103], ["Al", 0.2492, 0.3616, 0.7353], ["O", 0.8933, 0.9716, 0.9047], ["O", 0.4939, 0.555, 0.8581], ["O", 0.6835, 0.3132, 0.6604], ["O", 0.2673, 0.5997, 0.6578], ["O", 0.4006, 0.0982, 0.7107], ["O", 0.2121, 0.854, 0.6558], ["Al", 0.8681, 0.2264, 0.7235], ["Al", 0.1261, 0.2861, 0.8921], ["Al", 0.5362, 0.3357, 0.9369], ["Al", 0.2492, 0.8558, 0.8311], ["Al", 0.3801, 0.4686, 0.8269], ["O", 0.8187, 0.4666, 0.7814], ["O", 0.1864, 0.0192, 0.912], ["O", 0.6297, 0.2782, 0.9602], ["In", 0.5334, 0.9074, 0.7805], ["O", 0.0709, 0.4849, 0.8067], ["O", 0.304, 0.5798, 0.8272], ["Al", 0.2463, 0.6313, 0.7912], ["Al", 0.6158, 0.3478, 0.8818], ["O", 0.6848, 0.7097, 0.9138], ["Al", 0.7467, 0.8866, 0.879], ["O", 0.8626, 0.6612, 0.9594], ["O", 0.107, 0.594, 0.9159], ["O", 0.165, 0.6356, 0.757], ["O", 0.8647, 0.2603, 0.7617], ["Al", 0.7795, 0.8028, 0.7444], ["Al", 0.0583, 0.6711, 0.8829], ["Al", 0.8426, 0.9856, 0.6812], ["O", 0.4525, 0.2539, 0.9026], ["O", 0.5749, 0.1126, 0.7715], ["O", 0.1888, 0.4335, 0.9621], ["O", 0.4322, 0.4451, 0.7441], ["Al", 0.0254, 0.6612, 0.9431], ["O", 0.4873, 0.9985, 0.9633], ["O", 0.7136, 0.0953, 0.9195], ["O", 0.0329, 0.8313, 0.8661], ["Al", 0.7827, 0.6353, 0.9231], ["O", 0.5354, 0.5501, 0.805], ["Al", 0.1287, 0.5208, 0.845], ["O", 0.6853, 0.4532, 0.9147], ["O", 0.6227, 0.3142, 0.7416], ["O", 0.324, 0.1274, 0.9592], ["Al", 0.6409, 0.6841, 0.6845], ["O", 0.9755, 0.4702, 0.6578], ["Al", 0.0744, 0.7781, 0.682], ["O", 0.4718, 0.429, 0.9574], ["O", 0.7622, 0.0536, 0.8649], ["Al", 0.169, 0.1753, 0.675], ["Al", 0.6615, 0.1497, 0.6725], ["Al", 0.0982, 0.1612, 0.8298], ["O", 0.6976, 0.8919, 0.9555], ["O", 0.0934, 0.1386, 0.8696], ["O", 0.9803, 0.4972, 0.9619], ["O", 0.23, 0.4745, 0.7074], ["O", 0.4615, 0.6513, 0.9677], ["O", 0.899, 0.6075, 0.7314], ["Al", 0.0312, 0.57, 0.7326], ["Al", 0.3479, 0.4763, 0.9421], ["O", 0.1786, 0.8203, 0.9584], ["Al", 0.5682, 0.7514, 0.9316], ["O", 0.4593, 0.9116, 0.7363], ["O", 0.9174, 0.1146, 0.7091], ["O", 0.0261, 0.0768, 0.9575], ["O", 0.2213, 0.2132, 0.7128], ["Al", 0.191, 0.1388, 0.9383], ["O", 0.7868, 0.8274, 0.7066], ["O", 0.8255, 0.173, 0.9653], ["O", 0.0925, 0.8113, 0.8105], ["O", 0.2162, 0.0434, 0.7633], ["O", 0.9266, 0.8205, 0.7645], ["O", 0.4824, 0.6642, 0.7001], ["O", 0.8196, 0.6573, 0.8131], ["O", 0.7816, 0.1042, 0.658], ["O", 0.7754, 0.7874, 0.852], ["Al", 0.5286, 0.6098, 0.7691], ["O", 0.9949, 0.2683, 0.9181], ["O", 0.3994, 0.6118, 0.9167], ["O", 0.1468, 0.9396, 0.6999], ["O", 0.4123, 0.9787, 0.9088], ["O", 0.2477, 0.3046, 0.9213], ["O", 0.714, 0.8317, 0.6582], ["O", 0.3325, 0.8114, 0.8035], ["Al", 0.3314, 0.9709, 0.9426], ["In", 0.3892, 0.657, 0.8733], ["Al", 0.0832, 0.9299, 0.7848], ["Al", 0.0447, 0.9715, 0.8879], ["Al", 0.8431, 0.6296, 0.7706], ["Al", 0.8682, 0.0811, 0.9349], ["O", 0.1301, 0.6667, 0.7001], ["O", 0.139, 0.3335, 0.7639], ["Al", 0.7196, 0.2808, 0.7752], ["Al", 0.7805, 0.1138, 0.8275], ["O", 0.4898, 0.0307, 0.6596], ["O", 0.5707, 0.8487, 0.8919], ["In", 0.832, 0.4637, 0.8266], ["O", 0.2989, 0.1429, 0.6579], ["O", 0.6632, 0.9541, 0.814], ["O", 0.2625, 0.2964, 0.8231], ["O", 0.2136, 0.3403, 0.6592], ["Al", 0.5349, 0.1057, 0.7337], ["Al", 0.6581, 0.1343, 0.9517], ["O", 0.5065, 0.5496, 0.6564], ["Al", 0.1117, 0.5084, 0.6825], ["O", 0.9097, 0.6845, 0.6624], ["O", 0.0056, 0.0417, 0.6598], ["In", 0.3535, 0.7053, 0.7276]]}, "structure_after_r2scan": {"lattice_angstrom": [[9.567, 5.524, 0.0], [-9.567, 5.524, 0.0], [0.0, 0.0, 45.328]], "sites_fractional": [["Ga", 0.9961, 0.4954, 0.6186], ["Ga", 0.1714, 0.8358, 0.6164], ["Ga", 0.9989, 0.0042, 0.619], ["Ga", 0.1721, 0.3361, 0.6184], ["Ga", 0.3226, 0.6593, 0.6195], ["Ga", 0.3305, 0.1665, 0.6177], ["Ga", 0.5028, 0.5056, 0.6179], ["Ga", 0.6691, 0.8311, 0.6193], ["Ga", 0.4965, 0.9993, 0.6188], ["Ga", 0.6674, 0.3325, 0.6195], ["Ga", 0.8448, 0.6716, 0.6213], ["Ga", 0.8298, 0.1595, 0.6191], ["N", 0.1616, 0.664, 0.6039], ["N", 0.3358, 0.0033, 0.6032], ["N", 0.1656, 0.1674, 0.6039], ["N", 0.3343, 0.5015, 0.6034], ["N", 0.4963, 0.8292, 0.6073], ["N", 0.5005, 0.3344, 0.6061], ["N", 0.6759, 0.6675, 0.6051], ["N", 0.8322, 0.9975, 0.6038], ["N", 0.6655, 0.1654, 0.6047], ["N", 0.8315, 0.5006, 0.6053], ["N", 0.0035, 0.8387, 0.6056], ["N", 0.9993, 0.3281, 0.6057], ["Ga", 0.1661, 0.6658, 0.5614], ["Ga", 0.3341, 0.0008, 0.561], ["Ga", 0.1661, 0.1667, 0.5614], ["Ga", 0.3332, 0.5002, 0.5613], ["Ga", 0.4994, 0.8325, 0.5627], ["Ga", 0.5004, 0.3337, 0.5622], ["Ga", 0.6689, 0.6671, 0.5622], ["Ga", 0.8334, 0.9999, 0.5615], ["Ga", 0.6667, 0.1667, 0.5619], ["Ga", 0.8329, 0.5006, 0.5622], ["Ga", 0.9995, 0.8339, 0.5621], ["Ga", 0.9999, 0.3322, 0.5622], ["N", 0.0, 0.5, 0.5476], ["N", 0.1667, 0.8333, 0.5476], ["N", 0.0, 0.0, 0.5476], ["N", 0.1667, 0.3333, 0.5476], ["N", 0.3333, 0.6667, 0.5476], ["N", 0.3333, 0.1667, 0.5476], ["N", 0.5, 0.5, 0.5476], ["N", 0.6667, 0.8333, 0.5476], ["N", 0.5, 0.0, 0.5476], ["N", 0.6667, 0.3333, 0.5476], ["N", 0.8333, 0.6667, 0.5476], ["N", 0.8333, 0.1667, 0.5476], ["Ga", 0.0, 0.5, 0.5044], ["Ga", 0.1667, 0.8333, 0.5044], ["Ga", 0.0, 0.0, 0.5044], ["Ga", 0.1667, 0.3333, 0.5044], ["Ga", 0.3333, 0.6667, 0.5044], ["Ga", 0.3333, 0.1667, 0.5044], ["Ga", 0.5, 0.5, 0.5044], ["Ga", 0.6667, 0.8333, 0.5044], ["Ga", 0.5, 0.0, 0.5044], ["Ga", 0.6667, 0.3333, 0.5044], ["Ga", 0.8333, 0.6667, 0.5044], ["Ga", 0.8333, 0.1667, 0.5044], ["N", 0.1667, 0.6667, 0.4903], ["N", 0.3333, 1.0, 0.4903], ["N", 0.1667, 0.1667, 0.4903], ["N", 0.3333, 0.5, 0.4903], ["N", 0.5, 0.8333, 0.4903], ["N", 0.5, 0.3333, 0.4903], ["N", 0.6667, 0.6667, 0.4903], ["N", 0.8333, 1.0, 0.4903], ["N", 0.6667, 0.1667, 0.4903], ["N", 0.8333, 0.5, 0.4903], ["N", 0.0, 0.8333, 0.4903], ["N", 1.0, 0.3333, 0.4903], ["Ga", 0.1667, 0.6667, 0.4471], ["Ga", 0.3333, 1.0, 0.4471], ["Ga", 0.1667, 0.1667, 0.4471], ["Ga", 0.3333, 0.5, 0.4471], ["Ga", 0.5, 0.8333, 0.4471], ["Ga", 0.5, 0.3333, 0.4471], ["Ga", 0.6667, 0.6667, 0.4471], ["Ga", 0.8333, 1.0, 0.4471], ["Ga", 0.6667, 0.1667, 0.4471], ["Ga", 0.8333, 0.5, 0.4471], ["Ga", 0.0, 0.8333, 0.4471], ["Ga", 1.0, 0.3333, 0.4471], ["N", 0.0, 0.5, 0.433], ["N", 0.1667, 0.8333, 0.433], ["N", 0.0, 0.0, 0.433], ["N", 0.1667, 0.3333, 0.433], ["N", 0.3333, 0.6667, 0.433], ["N", 0.3333, 0.1667, 0.433], ["N", 0.5, 0.5, 0.433], ["N", 0.6667, 0.8333, 0.433], ["N", 0.5, 0.0, 0.433], ["N", 0.6667, 0.3333, 0.433], ["N", 0.8333, 0.6667, 0.433], ["N", 0.8333, 0.1667, 0.433], ["Ga", 0.0, 0.5, 0.3898], ["Ga", 0.1667, 0.8333, 0.3898], ["Ga", 0.0, 0.0, 0.3898], ["Ga", 0.1667, 0.3333, 0.3898], ["Ga", 0.3333, 0.6667, 0.3898], ["Ga", 0.3333, 0.1667, 0.3898], ["Ga", 0.5, 0.5, 0.3898], ["Ga", 0.6667, 0.8333, 0.3898], ["Ga", 0.5, 0.0, 0.3898], ["Ga", 0.6667, 0.3333, 0.3898], ["Ga", 0.8333, 0.6667, 0.3898], ["Ga", 0.8333, 0.1667, 0.3898], ["N", 0.1667, 0.6667, 0.3757], ["N", 0.3333, 1.0, 0.3757], ["N", 0.1667, 0.1667, 0.3757], ["N", 0.3333, 0.5, 0.3757], ["N", 0.5, 0.8333, 0.3757], ["N", 0.5, 0.3333, 0.3757], ["N", 0.6667, 0.6667, 0.3757], ["N", 0.8333, 1.0, 0.3757], ["N", 0.6667, 0.1667, 0.3757], ["N", 0.8333, 0.5, 0.3757], ["N", 0.0, 0.8333, 0.3757], ["N", 1.0, 0.3333, 0.3757], ["H", 0.3333, 1.0, 0.3532], ["H", 0.1667, 0.1667, 0.3532], ["H", 0.3333, 0.5, 0.3532], ["H", 0.5, 0.8333, 0.3532], ["H", 0.6667, 0.6667, 0.3532], ["H", 0.6667, 0.1667, 0.3532], ["H", 0.8333, 0.5, 0.3532], ["H", 0.0, 0.8333, 0.3532], ["H", 1.0, 0.3333, 0.3532], ["Ga", 0.9968, 0.4976, 0.002], ["Ga", 0.1666, 0.831, 0.0002], ["Ga", 0.0006, 0.0093, 0.9974], ["Ga", 0.1653, 0.344, 0.0003], ["Ga", 0.3475, 0.6646, 0.9994], ["Ga", 0.3346, 0.1673, 0.0006], ["Ga", 0.4977, 0.5031, 0.9978], ["Ga", 0.6646, 0.8379, 0.995], ["Ga", 0.4929, 0.9957, 0.0038], ["Ga", 0.664, 0.331, 0.0011], ["Ga", 0.8335, 0.6673, 0.9996], ["Ga", 0.8332, 0.1653, 0.0047], ["N", 0.1728, 0.6656, 0.0128], ["N", 0.3272, 0.9988, 0.0152], ["N", 0.1689, 0.174, 0.0125], ["N", 0.3344, 0.4968, 0.0158], ["N", 0.5032, 0.8356, 0.0149], ["N", 0.4995, 0.3348, 0.014], ["N", 0.6668, 0.6696, 0.0115], ["N", 0.8335, 0.9964, 0.0142], ["N", 0.6626, 0.165, 0.0157], ["N", 0.8299, 0.4989, 0.0149], ["N", 0.002, 0.8391, 0.0124], ["N", 0.9994, 0.3344, 0.0159], ["Ga", 0.1688, 0.6669, 0.0567], ["Ga", 0.3321, 0.9999, 0.058], ["Ga", 0.1667, 0.1678, 0.0565], ["Ga", 0.3339, 0.4995, 0.0577], ["Ga", 0.5012, 0.8329, 0.0573], ["Ga", 0.4999, 0.3342, 0.057], ["Ga", 0.6662, 0.6674, 0.0557], ["Ga", 0.8329, 0.9974, 0.057], ["Ga", 0.6659, 0.1669, 0.0582], ["Ga", 0.8324, 0.4999, 0.0576], ["Ga", 0.0002, 0.8348, 0.0563], ["Ga", 0.001, 0.334, 0.0583], ["N", 0.0, 0.5, 0.0714], ["N", 0.1667, 0.8333, 0.0714], ["N", 0.0, 0.0, 0.0714], ["N", 0.1667, 0.3333, 0.0714], ["N", 0.3333, 0.6667, 0.0714], ["N", 0.3333, 0.1667, 0.0714], ["N", 0.5, 0.5, 0.0714], ["N", 0.6667, 0.8333, 0.0714], ["N", 0.5, 0.0, 0.0714], ["N", 0.6667, 0.3333, 0.0714], ["N", 0.8333, 0.6667, 0.0714], ["N", 0.8333, 0.1667, 0.0714], ["Ga", 0.0, 0.5, 0.1146], ["Ga", 0.1667, 0.8333, 0.1146], ["Ga", 0.0, 0.0, 0.1146], ["Ga", 0.1667, 0.3333, 0.1146], ["Ga", 0.3333, 0.6667, 0.1146], ["Ga", 0.3333, 0.1667, 0.1146], ["Ga", 0.5, 0.5, 0.1146], ["Ga", 0.6667, 0.8333, 0.1146], ["Ga", 0.5, 0.0, 0.1146], ["Ga", 0.6667, 0.3333, 0.1146], ["Ga", 0.8333, 0.6667, 0.1146], ["Ga", 0.8333, 0.1667, 0.1146], ["N", 0.1667, 0.6667, 0.1287], ["N", 0.3333, 1.0, 0.1287], ["N", 0.1667, 0.1667, 0.1287], ["N", 0.3333, 0.5, 0.1287], ["N", 0.5, 0.8333, 0.1287], ["N", 0.5, 0.3333, 0.1287], ["N", 0.6667, 0.6667, 0.1287], ["N", 0.8333, 1.0, 0.1287], ["N", 0.6667, 0.1667, 0.1287], ["N", 0.8333, 0.5, 0.1287], ["N", 0.0, 0.8333, 0.1287], ["N", 1.0, 0.3333, 0.1287], ["Ga", 0.1667, 0.6667, 0.1719], ["Ga", 0.3333, 1.0, 0.1719], ["Ga", 0.1667, 0.1667, 0.1719], ["Ga", 0.3333, 0.5, 0.1719], ["Ga", 0.5, 0.8333, 0.1719], ["Ga", 0.5, 0.3333, 0.1719], ["Ga", 0.6667, 0.6667, 0.1719], ["Ga", 0.8333, 1.0, 0.1719], ["Ga", 0.6667, 0.1667, 0.1719], ["Ga", 0.8333, 0.5, 0.1719], ["Ga", 0.0, 0.8333, 0.1719], ["Ga", 1.0, 0.3333, 0.1719], ["N", 0.0, 0.5, 0.186], ["N", 0.1667, 0.8333, 0.186], ["N", 0.0, 0.0, 0.186], ["N", 0.1667, 0.3333, 0.186], ["N", 0.3333, 0.6667, 0.186], ["N", 0.3333, 0.1667, 0.186], ["N", 0.5, 0.5, 0.186], ["N", 0.6667, 0.8333, 0.186], ["N", 0.5, 0.0, 0.186], ["N", 0.6667, 0.3333, 0.186], ["N", 0.8333, 0.6667, 0.186], ["N", 0.8333, 0.1667, 0.186], ["Ga", 0.0, 0.5, 0.2292], ["Ga", 0.1667, 0.8333, 0.2292], ["Ga", 0.0, 0.0, 0.2292], ["Ga", 0.1667, 0.3333, 0.2292], ["Ga", 0.3333, 0.6667, 0.2292], ["Ga", 0.3333, 0.1667, 0.2292], ["Ga", 0.5, 0.5, 0.2292], ["Ga", 0.6667, 0.8333, 0.2292], ["Ga", 0.5, 0.0, 0.2292], ["Ga", 0.6667, 0.3333, 0.2292], ["Ga", 0.8333, 0.6667, 0.2292], ["Ga", 0.8333, 0.1667, 0.2292], ["N", 0.1667, 0.6667, 0.2433], ["N", 0.3333, 1.0, 0.2433], ["N", 0.1667, 0.1667, 0.2433], ["N", 0.3333, 0.5, 0.2433], ["N", 0.5, 0.8333, 0.2433], ["N", 0.5, 0.3333, 0.2433], ["N", 0.6667, 0.6667, 0.2433], ["N", 0.8333, 1.0, 0.2433], ["N", 0.6667, 0.1667, 0.2433], ["N", 0.8333, 0.5, 0.2433], ["N", 0.0, 0.8333, 0.2433], ["N", 1.0, 0.3333, 0.2433], ["H", 0.3333, 1.0, 0.2658], ["H", 0.1667, 0.1667, 0.2658], ["H", 0.3333, 0.5, 0.2658], ["H", 0.5, 0.8333, 0.2658], ["H", 0.6667, 0.6667, 0.2658], ["H", 0.6667, 0.1667, 0.2658], ["H", 0.8333, 0.5, 0.2658], ["H", 0.0, 0.8333, 0.2658], ["H", 1.0, 0.3333, 0.2658], ["O", 0.9607, 0.5167, 0.8599], ["O", 0.6602, 0.4637, 0.853], ["O", 0.2042, 0.7152, 0.8597], ["O", 0.9553, 0.2027, 0.8183], ["O", 0.6807, 0.1538, 0.7107], ["O", 0.6212, 0.7945, 0.7617], ["O", 0.5816, 0.1795, 0.8736], ["Al", 0.3231, 0.0131, 0.6759], ["Al", 0.9313, 0.8155, 0.8327], ["O", 0.3657, 0.6232, 0.7697], ["Al", 0.6442, 0.6107, 0.8375], ["O", 0.1634, 0.436, 0.8726], ["Al", 0.0527, 0.4335, 0.9361], ["O", 0.0107, 0.99, 0.8159], ["O", 0.9513, 0.4096, 0.7121], ["O", 0.6436, 0.5289, 0.698], ["Al", 0.6055, 0.04, 0.8879], ["O", 0.308, 0.0098, 0.8501], ["O", 0.7429, 0.256, 0.8152], ["Al", 0.3874, 0.09, 0.882], ["Al", 0.5788, 0.4471, 0.7326], ["Al", 0.2294, 0.0668, 0.7269], ["Al", 0.3492, 0.521, 0.6762], ["Al", 1.0, 0.3179, 0.787], ["O", 0.6737, 0.6056, 0.7547], ["In", 0.8051, 0.4865, 0.688], ["O", 0.9409, 0.6866, 0.9105], ["Al", 0.2383, 0.3579, 0.7354], ["O", 0.8782, 0.9676, 0.9046], ["O", 0.4823, 0.5568, 0.8587], ["O", 0.6791, 0.3127, 0.6604], ["O", 0.261, 0.5982, 0.6579], ["O", 0.3918, 0.0976, 0.7109], ["O", 0.2063, 0.8521, 0.6562], ["Al", 0.86, 0.2268, 0.724], ["Al", 0.1158, 0.2846, 0.8921], ["Al", 0.5214, 0.3292, 0.9375], ["Al", 0.2372, 0.8544, 0.8309], ["Al", 0.3686, 0.4694, 0.8276], ["O", 0.8069, 0.4672, 0.7815], ["O", 0.173, 0.0141, 0.9129], ["O", 0.621, 0.277, 0.9606], ["In", 0.5221, 0.909, 0.7807], ["O", 0.0609, 0.4835, 0.8065], ["O", 0.2929, 0.5806, 0.8276], ["Al", 0.2359, 0.6302, 0.7914], ["Al", 0.6064, 0.3493, 0.8824], ["O", 0.6664, 0.6933, 0.9182], ["Al", 0.7382, 0.897, 0.8772], ["O", 0.8589, 0.6586, 0.9601], ["O", 0.0977, 0.5924, 0.9155], ["O", 0.1564, 0.6374, 0.7572], ["O", 0.8528, 0.2587, 0.7622], ["Al", 0.7652, 0.8024, 0.745], ["Al", 0.0462, 0.6693, 0.8827], ["Al", 0.8359, 0.9857, 0.6814], ["O", 0.4408, 0.2521, 0.9025], ["O", 0.5621, 0.1133, 0.7716], ["O", 0.1821, 0.4319, 0.9622], ["O", 0.4213, 0.4404, 0.7441], ["Al", 0.0189, 0.66, 0.9428], ["O", 0.4794, 0.9987, 0.9628], ["O", 0.7048, 0.0974, 0.9195], ["O", 0.0204, 0.8287, 0.8663], ["Al", 0.7725, 0.6284, 0.9246], ["O", 0.5235, 0.5484, 0.8056], ["Al", 0.1164, 0.5182, 0.845], ["O", 0.6751, 0.4464, 0.9158], ["O", 0.6166, 0.3158, 0.7409], ["O", 0.3213, 0.1317, 0.9585], ["Al", 0.6333, 0.6846, 0.6848], ["O", 0.97, 0.4666, 0.6579], ["Al", 0.0674, 0.7764, 0.6821], ["O", 0.4587, 0.4242, 0.9581], ["O", 0.7485, 0.0583, 0.8646], ["Al", 0.1639, 0.1741, 0.6749], ["Al", 0.6561, 0.149, 0.6727], ["Al", 0.0856, 0.1612, 0.8303], ["O", 0.6908, 0.8963, 0.9555], ["O", 0.08, 0.1347, 0.8701], ["O", 0.9757, 0.4968, 0.962], ["O", 0.2201, 0.471, 0.7073], ["O", 0.4561, 0.6535, 0.9678], ["O", 0.8914, 0.6111, 0.7319], ["Al", 0.0222, 0.5715, 0.7331], ["Al", 0.3407, 0.4767, 0.9419], ["O", 0.1737, 0.8205, 0.9581], ["Al", 0.5587, 0.7507, 0.9322], ["O", 0.4498, 0.9115, 0.7361], ["O", 0.9092, 0.1157, 0.7091], ["O", 0.019, 0.0755, 0.9576], ["O", 0.2123, 0.2103, 0.7128], ["Al", 0.1832, 0.1393, 0.9382], ["O", 0.7753, 0.8288, 0.7073], ["O", 0.8187, 0.173, 0.9654], ["O", 0.0804, 0.811, 0.8105], ["O", 0.2041, 0.0421, 0.7634], ["O", 0.9124, 0.8217, 0.7652], ["O", 0.4737, 0.6619, 0.7003], ["O", 0.8074, 0.6571, 0.8136], ["O", 0.7748, 0.1022, 0.658], ["O", 0.7644, 0.7894, 0.8523], ["Al", 0.5155, 0.6056, 0.7695], ["O", 0.9861, 0.2664, 0.9184], ["O", 0.3859, 0.6138, 0.9172], ["O", 0.1389, 0.9374, 0.7], ["O", 0.4078, 0.9815, 0.9078], ["O", 0.2394, 0.3045, 0.9209], ["O", 0.71, 0.8311, 0.6583], ["O", 0.3222, 0.8105, 0.8035], ["Al", 0.3237, 0.972, 0.9416], ["In", 0.3768, 0.6578, 0.8738], ["Al", 0.0708, 0.9308, 0.785], ["Al", 0.0318, 0.9674, 0.8886], ["Al", 0.8325, 0.6305, 0.7707], ["Al", 0.8565, 0.0779, 0.935], ["O", 0.1206, 0.6645, 0.7003], ["O", 0.1235, 0.3255, 0.7632], ["Al", 0.7081, 0.2815, 0.7753], ["Al", 0.7684, 0.1166, 0.8272], ["O", 0.4843, 0.0304, 0.6597], ["O", 0.565, 0.8492, 0.8924], ["In", 0.8186, 0.4636, 0.8269], ["O", 0.2918, 0.1389, 0.6579], ["O", 0.6586, 0.9562, 0.813], ["O", 0.2491, 0.2976, 0.8238], ["O", 0.2124, 0.3394, 0.659], ["Al", 0.5267, 0.1063, 0.7337], ["Al", 0.6516, 0.1355, 0.9519], ["O", 0.5007, 0.5516, 0.6563], ["Al", 0.1046, 0.5078, 0.6829], ["O", 0.9039, 0.6818, 0.6624], ["O", 0.9997, 0.0425, 0.6598], ["In", 0.3467, 0.7043, 0.7281]]}, "definitions": "The barrier for holes is the channel's valence edge less the insulator's, and that for electrons is the insulator's conduction edge less the channel's. By our own rule, the glass's valence edge passes over one filled level for every 20 anions, which in oxides usually puts it 0.2 to 0.7 eV under the highest, and with nitrogen can put it further. Its conduction edge passes over up to as many empty levels that are spread over fewer than ten atoms.", "run_times": ["r²SCAN and HSE06 on the channel's crystal (4 atoms): 11 s on 16 vCPUs (Intel Xeon).", "melt, quench and vibrations of the glass with PET-MAD, 6 runs (125 atoms): 2,133 to 3,824 s each on 4 vCPUs (AMD EPYC, Intel Xeon).", "r²SCAN relaxation of the glass in the DFT code, 6 runs (125 atoms): 81 to 755 s each on 16 vCPUs (AMD EPYC, Intel Xeon).", "levels of the glass in the DFT code, once with HSE06 and twice with dielectric-dependent PBE0, 6 runs (125 atoms): 150 to 313 s each on 16 vCPUs (AMD EPYC, Intel Xeon).", "melt and quench of the insulator on the channel with PET-MAD, 10 runs (302 atoms): 1,565 to 1,977 s each on 16 vCPUs (AMD EPYC).", "r²SCAN relaxation of the stack in the DFT code, 10 runs (392 atoms): 258 to 489 s each on 16 vCPUs (AMD EPYC, Intel Xeon)."]}